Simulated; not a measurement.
{"formula": "Nb2Se3", "space_group": "P2_1/m", "property": "optical response and colour of a metal", "method": {"name": "r²SCAN", "program": "dft", "known_error": "In our tests on 21 metals, its reflectance near 633 nm missed the measured one by 4 percentage points in the median, but by 19 to 28 in copper, TiN and AuAl₂, and in an earlier test by 38 in VN."}, "notes": ["The spectrum is that of independent particles, without local fields or spin–orbit coupling. The free electrons' damping isn't calculated, but taken as 0.1 eV. The transitions between bands are smeared by 0.1 eV, and their lifetimes, which would smooth peaks and dips, are left out.", "A reflectance is a flat surface's at normal incidence, and the colour is that of its mirror reflection in daylight. They and ε are means over polarisations. The film is free-standing and has that mean ε, and the sunlight is AM1.5G. The sphere is far smaller than the wavelength, and a value for a range is a mean over photon energy.", "The lowest plasmon is taken as the first energy at which ε₁ rises through zero with an ε₂ under 2, or under 5 if that zero is sharp. The strongest peak of energy loss can lie far higher. Over 8 eV ε₁ often grazes zero, so the plasmon can be many eV wide, and another zero could have counted. Its energy hasn't been tested against measurement."], "values": {"unscreened_plasma_energy_of_free_electrons_eV": 1.75, "least_unscreened_plasma_energy_over_polarisations_eV": 1.23, "polarisation_of_plasmon_and_onset": "in the direction in which the crystal conducts best", "lowest_plasmon_eV": 21.43, "interband_onset_eV": null, "reflectance_percent": {"450 nm": 38, "550 nm": 38, "633 nm": 39, "650 nm": 39}, "permittivity_at_633_nm": {"ε1": 11, "ε2": 10}, "interband_ε2": {"0.5 eV": 32, "0.75 eV": 19, "1 eV": 16, "1.25 eV": 10, "1.5 eV": 6.8, "2 eV": 11, "3 eV": 11, "5 eV": 12}, "colour_CIELAB": {"L*": 68, "a*": 1, "b*": 0, "C*": 1}, "sunlight_absorbed_by_an_opaque_piece_percent": 59, "daylight_through_a_10_nm_film_percent": 36, "width_of_hyperbolic_range_eV": 0.0, "absorption_of_a_small_sphere_in_water_um2_per_um3": {"400 to 700 nm": 11, "700 to 1350 nm": 6.0}, "mean_interband_ε2_from_800_to_2500_nm": 16}, "structure": {"cell": {"a": 6.599, "b": 3.472, "c": 9.295, "beta": 104.2}, "sites": [["Nb", "2e", 0.1149, 0.25, 0.1342], ["Nb", "2e", 0.3216, 0.25, 0.5022], ["Se", "2e", 0.5251, 0.25, 0.2981], ["Se", "2e", 0.7303, 0.25, 0.0121], ["Se", "2e", 0.9667, 0.25, 0.6578]], "relaxed_in": "r²SCAN", "starting_structure": "a measured one from the Crystallography Open Database"}, "ground_state": {"method": "r²SCAN", "program": "dft", "energy_above_hull_meV_per_atom": 38, "magnetic_order": "none"}, "notes_on_the_results": {"notes": ["The free electrons' plasma energy is 1.75 eV (2.3 along b, 1.5 at 39° from c and 1.2 at 25° from a). The plasmon is given for light polarised in the direction in which the crystal conducts best. That polarisation's ε₁ first rises through zero at 1.40 eV, but with an ε₂ of 11 that is too damped to count as a plasmon. The lowest zero that is sharp, or has little loss, is the plasmon at 21.43 eV.", "Up to 8 eV, the mean ε₂ of the transitions between bands has a local peak of 12 at 5.0 eV. For light polarised in the direction in which the crystal conducts best, the ε₂ of the transitions between bands is already over 1 at 0.3 eV, the lowest energy that is looked at, so no onset is given. A clear window, in which it stays under 1 just above the plasmon, is looked for only where the plasmon lies under 5 eV.", "At 633 nm, depending on the polarisation, the reflectance runs from 37 to 40%, a contrast of 3 points.", "Between 0.5 and 5 eV, a small sphere of it in water absorbs with its most prominent peak at 1.40 eV, where its cross-section for each volume is 7.9 μm² per μm³ and ε is 0.09 + 11i for the polarisation that absorbs most. By 5 eV that cross-section has risen further, to 36. The sphere's plasmon needs ε₁ near −3.5 and a small ε₂.", "From 0.3 eV, the lowest energy that is looked at, to 1.39 eV, ε₁ is negative for one polarisation and positive for another, and that is the widest of several such stretches. But to count as hyperbolic it has to be larger in size than ε₂ in both, and no such range is 0.05 eV wide. Within that stretch it comes nearest at 0.71 eV, where ε is −16 + 30i along b and 9.3 + 18i at 6° from c."]}, "run_times": {"this_property": ["r²SCAN single point with independent-particle optics (10 atoms, 320 k-points, 80 empty bands): 44 min on 16 vCPUs (AMD EPYC)."]}}